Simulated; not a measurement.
{"formula": "NpCuPO", "space_group": "P4/nmm", "property": "plasma frequency and Fermi velocity", "method": {"name": "r²SCAN", "program": "The DFT code and BoltzTraP2 26.3.1", "known_error": "In our tests on 28 metals, its plasma frequencies missed the measured ones by 13% in the median and were mostly too high, most of all in the magnets Fe and FeSn, at 1.7 and 2.6 times the measured."}, "notes": ["BoltzTraP2 interpolated the bands from 1878 irreducible k-points. The sums over the Fermi surface are at 300 K, without spin–orbit coupling, averaged over magnetic domains. The plasma frequency is Drude's, unscreened. All electrons are taken to have one mean free path λ, which isn't calculated. Correlations that make electrons heavier are left out.", "In reality an actinide's 5f bands are much changed by spin–orbit coupling and by correlation, which are left out, so these figures are only a rough guide wherever those bands reach the Fermi level.", "These are the figures of the magnetic order that is given, and can change much with that order.", "The remaining notes are on the crystal's structure and ground state.", "A partly filled 5f shell has several states in r²SCAN, and a calculation can end in one that is up to 0.1 eV per atom above the lowest, with another gap and another ranking of the magnetic orders. In our tests, r²SCAN's volumes for metals with moments on uranium, plutonium or americium ran from 6% too small to 15% too large.", "The ground state's moments on neptunium are the spins alone, without the orbital moments that spin–orbit coupling brings. The real moments on neptunium, and their order, may be quite different, and in many such metals they vanish.", "DFT can miss strong correlation in the 5f bands of neptunium, so the real states at the Fermi level may be quite different.", "r²SCAN can give a metal moments that are too large, or that the real one lacks, and can choose the wrong order."], "caution": "Some of these results are doubtful; see the notes after them.", "values": {"plasma_frequency_eV": 0.43, "rms_fermi_velocity_1e5_m_per_s": 1.36, "resistivity_times_mean_free_path_1e-16_ohm_m2": 402, "lowest_plasma_frequency_eV": 0.31, "highest_plasma_frequency_eV": 0.47, "resistivity_times_mean_free_path_along_best_axis_1e-16_ohm_m2": 315, "resistivity_times_mean_free_path_along_worst_axis_1e-16_ohm_m2": 902}, "structure": {"origin_choice": 2, "cell": {"a": 3.797, "c": 8.231}, "sites": [["Np", "2c", 0.25, 0.25, 0.3397], ["Cu", "2a", 0.75, 0.25, 0], ["P", "2c", 0.25, 0.25, 0.8283], ["O", "2b", 0.75, 0.25, 0.5]], "relaxed_in": "r²SCAN", "starting_structure": "a measured one from the Crystallography Open Database"}, "ground_state": {"method": "r²SCAN", "program": "dft", "energy_above_hull_meV_per_atom": 0, "magnetic_order": "antiferromagnetic"}, "notes_on_the_results": {"notes": ["The plasma frequency is 0.47 eV in the ab plane and 0.31 along c, with a root mean square of 0.43. On their own k-mesh, these sums have 0.056 states per eV and atom at the Fermi level.", "The resistivity times λ is 315 × 10⁻¹⁶ Ω m² in the ab plane and 902 along c, with a harmonic mean of 402.", "In this method it has few carriers, whose number rests on a slight overlap of the bands, so these figures are only rough.", "The remaining notes are on the crystal's structure and ground state.", "A distortion to a lower symmetry strains the crystal by up to 0.4% and shifts atoms by up to 0.02 Å, which is averaged out in the structure that is given.", "The ground state's bands, in r²SCAN, touch or overlap only slightly, and that functional can close a real gap."]}, "run_times": {"this_property": ["r²SCAN single point with band energies, 9 runs (8 atoms, 726 k-points, spin-polarised): from 74 s (bands at 122 k-points) to 2.9 min (bands at 320 k-points) on 16 vCPUs, summing to 16 min.", "BoltzTraP2, band interpolation and Boltzmann transport, 4 runs (8 atoms, 8 bands): from 5 s (122 irreducible k-points) to 30 s (1,878 irreducible k-points) on 4 vCPUs (AMD EPYC), summing to 47 s.", "Together these used 4.4 vCPU-hours."]}}